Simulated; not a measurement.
{"formula": "Sn2IF3", "space_group": "C222_1", "property": "Mössbauer parameters", "of": {"nucleus": "119Sn"}, "method": {"name": "r²SCAN", "program": "dft", "known_error": "In our tests its isomer shifts missed 27 measured ones by 0.12 mm/s on average, and its splittings were typically a quarter off, and too large for tin(II)."}, "notes": ["The parameters are for atoms at rest. Velocities are for the γ ray of 23.87 keV. The splitting has the sign of eQVzz, for the excited level's tabulated quadrupole moment Q of −132 mb (Stone, IAEA, INDC(NDS)-0833, 2021).", "The isomer shift is against CaSnO₃ or SnO₂, from the density at the nucleus by a straight line that is fitted to the measured shifts of 27 sites. How well it ranks similar crystals hasn't been tested.", "Spin–orbit coupling is left out, which can move the gradients at and beside Sn and I. In our tests it moved some heavy elements' by next to nothing, and Bi's in Bi₂Se₃ by over half.", "The remaining notes are on the crystal's structure and ground state.", "The gap of a halide in r²SCAN is typically 25 to 35% too narrow, by our tests.", "With spin–orbit coupling a gap in r²SCAN is usually too narrow, so it needn't be nearer the real one than the gap without."], "values": {"sites": {"Sn": {"isomer_shift_mm_per_s": 3.72, "quadrupole_splitting_mm_per_s": 1.34, "Vzz_1e21_V_per_m2": -16.1, "asymmetry": 0.17, "Vzz_axis": "at 42° to its shortest bond (to F)"}}}, "structure": {"cell": {"a": 4.418, "b": 14.121, "c": 9.008}, "sites": [["Sn", "8c", 0.0528, 0.141, 0.0382], ["I", "4b", 0, 0.4989, 0.25], ["F", "4b", 0, 0.2068, 0.25], ["F", "8c", -0.0079, 0.2884, 0.9591]], "relaxed_in": "r²SCAN", "starting_structure": "a calculated one from the Materials Project"}, "ground_state": {"method": "r²SCAN", "program": "dft", "energy_above_hull_meV_per_atom": 0, "magnetic_order": "none"}, "notes_on_the_results": {"notes": ["By Löwdin's projections, Sn's valence shell holds 1.83 s and 1.19 p electrons, of which the p orbital along the axis of Vzz holds 0.49 electrons, and the two across it 0.35 each on average. These counts move charge from anions to cations, so they compare only between sites with like neighbours, and to about 0.03 electron. In our tests an imbalance of under 0.2 electron followed the gradient poorly. In a few test crystals an s electron was worth about +3.6 mm/s of shift, and a p electron −0.4."]}, "run_times": {"this_property": ["r²SCAN single point with electric field gradients (12 atoms, 144 k-points): 22 s on 4 vCPUs (AMD EPYC).", "r²SCAN single point (12 atoms, 144 k-points): 29 s on 4 vCPUs (AMD EPYC).", "Together these used 3.4 vCPU-minutes."]}}